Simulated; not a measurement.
{"series": "Light impurities in TiN, between the sites", "what_changes": "the guest", "about": "These values are gathered from the members' own records, and the series may have further members that aren't given here. A pair of members is compared in the methods that have both. The methods disagree on it if two put it in opposite orders, each by more than any stated margin, and it's otherwise too close to tell if one is within that margin. Signs are counted likewise. A percentage is null where the mean size is within the margin. Agreement between methods doesn't show that they're right.", "quantities": [{"quantity": "the static solution energy from the guest's element, in eV", "methods_and_checks": ["Calculated in VASP, in an ideal crystal, at r²SCAN's structures, which began from learned potentials' searches. The other methods are single points. We found no sound measurement for this sort of guest and host, so these values are unchecked."], "members": [{"member": "H", "note": "The guest's element is taken as H₂ gas.", "r²SCAN": 2.43, "r²SCAN+rVV10": 2.41, "PBEsol": 2.23, "RPBE": 2.45}, {"member": "He", "note": "The guest's element is taken as He gas.", "r²SCAN": 5.04, "r²SCAN+rVV10": 5.05, "PBEsol": 4.99, "RPBE": 5.09}, {"member": "B", "note": "The guest's element is taken as α-rhombohedral B.", "r²SCAN": 5.35, "r²SCAN+rVV10": 5.41, "PBEsol": 4.71, "RPBE": 4.7}, {"member": "C", "note": "The guest's element is taken as diamond, which is not its standard state.", "r²SCAN": 5.62, "r²SCAN+rVV10": 5.7, "PBEsol": 5.74, "RPBE": 5.29}, {"member": "O", "note": "The guest's element is taken as O₂ gas.", "r²SCAN": 1.98, "r²SCAN+rVV10": 1.93, "PBEsol": 2.22, "RPBE": 2.35}, {"member": "F", "note": "The guest's element is taken as F₂ gas.", "r²SCAN": 2.33, "r²SCAN+rVV10": 2.3, "PBEsol": 2.75, "RPBE": 2.76}, {"member": "P", "note": "The guest's element is taken as P₂ gas, which is not its standard state. In its lowest form the guest has taken a host atom's site, and pushed that atom out. Its own record lists a doubt.", "r²SCAN": 7.44, "r²SCAN+rVV10": 7.38, "PBEsol": 7.2, "RPBE": 7.11}, {"member": "S", "note": "The guest's element is taken as S₂ gas, which is not its standard state. In its lowest form the guest has taken a host atom's site, and pushed that atom out. Its own record lists a doubt.", "r²SCAN": 6.74, "r²SCAN+rVV10": 6.67, "PBEsol": 6.46, "RPBE": 6.5}, {"member": "Cl", "note": "The guest's element is taken as Cl₂ gas. In its lowest form the guest has taken a host atom's site, and pushed that atom out. Its own record lists a doubt.", "r²SCAN": 8.44, "r²SCAN+rVV10": 8.39, "PBEsol": 8.19, "RPBE": 8.2}, {"member": "Ar", "note": "The guest's element is taken as Ar gas. In its lowest form the guest has taken a host atom's site, and pushed that atom out. Its own record lists a doubt.", "r²SCAN": 14.78, "r²SCAN+rVV10": 14.76, "PBEsol": 14.17, "RPBE": 14.23}, {"member": "Br", "note": "The guest's element is taken as Br₂ gas, which is not its standard state. In its lowest form the guest has taken a host atom's site, and pushed that atom out. Its own record lists a doubt.", "r²SCAN": 10.82, "r²SCAN+rVV10": 10.77, "PBEsol": 10.44, "RPBE": 10.42}, {"member": "I", "note": "The guest's element is taken as I₂ gas, which is not its standard state. In its lowest form the guest has taken a host atom's site, and pushed that atom out. Its own record lists a doubt.", "r²SCAN": 15.0, "r²SCAN+rVV10": 14.93, "PBEsol": 14.22, "RPBE": 14.11}], "agreement": {"margin": 0.03, "all methods": {"on_each_member's_sign": {"agree": 12, "disagree": 0}, "on_each_pair's_order": {"agree": 62, "disagree": 3, "too_close_to_tell": 1}}, "r²SCAN+rVV10 against r²SCAN": {"on_each_member's_sign": {"agree": 12, "disagree": 0}, "on_each_pair's_order": {"agree": 66, "disagree": 0}, "mean_difference": -0.0225, "mean_absolute_difference_as_percent_of_the_mean_size": 0.7, "mean_absolute_difference_in_changes_between_members_as_percent_of_their_mean_size": 1.1}, "PBEsol against r²SCAN": {"on_each_member's_sign": {"agree": 12, "disagree": 0}, "on_each_pair's_order": {"agree": 63, "disagree": 2, "too_close_to_tell": 1}, "mean_difference": -0.221, "mean_absolute_difference_as_percent_of_the_mean_size": 4.9, "mean_absolute_difference_in_changes_between_members_as_percent_of_their_mean_size": 8.3}, "RPBE against r²SCAN": {"on_each_member's_sign": {"agree": 12, "disagree": 0}, "on_each_pair's_order": {"agree": 63, "disagree": 3}, "mean_difference": -0.23, "mean_absolute_difference_as_percent_of_the_mean_size": 5.2, "mean_absolute_difference_in_changes_between_members_as_percent_of_their_mean_size": 9.0}}}, {"quantity": "the static migration barrier in the easiest direction, in eV", "methods_and_checks": [{"for": ["H"], "about": "Calculated in VASP, in an ideal crystal, at r²SCAN's structures, which began from learned potentials' searches. The other methods are single points. A check against measurements of hydrogen in compounds had too few cases for a verdict."}, {"for": ["He", "F", "P", "S", "Cl", "Ar", "Br", "I"], "about": "Calculated in VASP, in an ideal crystal, at r²SCAN's structures, which began from learned potentials' searches. The other methods are single points. We found no sound measurement for this sort of guest and host, so these values are unchecked."}, {"for": ["B", "C", "O"], "about": "Calculated in VASP, in an ideal crystal, at r²SCAN's structures, which began from learned potentials' searches. The other methods are single points. A check against measurements of B, C, N or O in compounds had too few cases for a verdict."}], "members": [{"member": "H", "r²SCAN": 0.43, "r²SCAN+rVV10": 0.44, "PBEsol": 0.31, "RPBE": 0.36}, {"member": "He", "note": "With vacancies in equilibrium, r²SCAN has at most about 10^-7 of the guests as interstitials at 400 °C.", "r²SCAN": 0.81, "r²SCAN+rVV10": 0.84, "PBEsol": 0.82, "RPBE": 0.7}, {"member": "B", "note": "With vacancies in equilibrium, r²SCAN has at most about 10^-20 of the guests as interstitials at 400 °C.", "r²SCAN": 1.03, "r²SCAN+rVV10": 1.05, "PBEsol": 1.29, "RPBE": 1.06}, {"member": "C", "note": "With vacancies in equilibrium, r²SCAN has at most about 10^-29 of the guests as interstitials at 400 °C. Its own record lists a doubt.", "r²SCAN": 1.95, "r²SCAN+rVV10": 1.94, "PBEsol": 1.53, "RPBE": 1.71}, {"member": "O", "note": "With vacancies in equilibrium, r²SCAN has at most about 10^-27 of the guests as interstitials at 400 °C.", "r²SCAN": 1.3, "r²SCAN+rVV10": 1.31, "PBEsol": 1.15, "RPBE": 1.07}, {"member": "F", "note": "With vacancies in equilibrium, r²SCAN has at most about 10^-20 of the guests as interstitials at 400 °C.", "r²SCAN": 1.15, "r²SCAN+rVV10": 1.19, "PBEsol": 1.18, "RPBE": 0.96}, {"member": "P", "note": "In its lowest form the guest has taken a host atom's site, and pushed that atom out. With vacancies in equilibrium, r²SCAN has at most about 10^-28 of the guests as interstitials at 400 °C. Its own record lists a doubt.", "r²SCAN": 1.82, "r²SCAN+rVV10": 1.84, "PBEsol": 1.71, "RPBE": 1.67}, {"member": "S", "note": "In its lowest form the guest has taken a host atom's site, and pushed that atom out. With vacancies in equilibrium, r²SCAN has at most about 10^-29 of the guests as interstitials at 400 °C. Its own record lists a doubt.", "r²SCAN": 2.95, "r²SCAN+rVV10": 2.96, "PBEsol": 2.76, "RPBE": 2.69}, {"member": "Cl", "note": "In its lowest form the guest has taken a host atom's site, and pushed that atom out. With vacancies in equilibrium, r²SCAN has at most about 10^-29 of the guests as interstitials at 400 °C. Its own record lists a doubt.", "r²SCAN": 2.76, "r²SCAN+rVV10": 2.79, "PBEsol": 2.85, "RPBE": 2.58}, {"member": "Ar", "note": "In its lowest form the guest has taken a host atom's site, and pushed that atom out. With vacancies in equilibrium, r²SCAN has at most about 10^-25 of the guests as interstitials at 400 °C. Its own record lists a doubt.", "r²SCAN": 1.55, "r²SCAN+rVV10": 1.56, "PBEsol": 1.77, "RPBE": 1.61}, {"member": "Br", "note": "In its lowest form the guest has taken a host atom's site, and pushed that atom out. With vacancies in equilibrium, r²SCAN has at most about 10^-27 of the guests as interstitials at 400 °C. Its own record lists a doubt.", "r²SCAN": 3.71, "r²SCAN+rVV10": 3.79, "PBEsol": 3.82, "RPBE": 3.36}, {"member": "I", "note": "In its lowest form the guest has taken a host atom's site, and pushed that atom out. With vacancies in equilibrium, r²SCAN has at most about 10^-25 of the guests as interstitials at 400 °C. Its own record lists a doubt.", "r²SCAN": 3.83, "r²SCAN+rVV10": 3.89, "PBEsol": 3.99, "RPBE": 3.58}], "agreement": {"margin": 0.03, "all methods": {"on_each_member's_sign": {"agree": 12, "disagree": 0}, "on_each_pair's_order": {"agree": 59, "disagree": 6, "too_close_to_tell": 1}}, "r²SCAN+rVV10 against r²SCAN": {"on_each_member's_sign": {"agree": 12, "disagree": 0}, "on_each_pair's_order": {"agree": 66, "disagree": 0}, "mean_difference": 0.0258, "mean_absolute_difference_as_percent_of_the_mean_size": 1.4, "mean_absolute_difference_in_changes_between_members_as_percent_of_their_mean_size": 2.1}, "PBEsol against r²SCAN": {"on_each_member's_sign": {"agree": 12, "disagree": 0}, "on_each_pair's_order": {"agree": 59, "disagree": 6, "too_close_to_tell": 1}, "mean_difference": -0.00917, "mean_absolute_difference_as_percent_of_the_mean_size": 8.0, "mean_absolute_difference_in_changes_between_members_as_percent_of_their_mean_size": 17.3}, "RPBE against r²SCAN": {"on_each_member's_sign": {"agree": 12, "disagree": 0}, "on_each_pair's_order": {"agree": 64, "disagree": 1, "too_close_to_tell": 1}, "mean_difference": -0.162, "mean_absolute_difference_as_percent_of_the_mean_size": 9.1, "mean_absolute_difference_in_changes_between_members_as_percent_of_their_mean_size": 10.6}}}, {"quantity": "log₁₀ of a lone interstitial's diffusivity in m²/s, in the fastest direction at 400 °C, by transition-state theory with the guest's own vibrations", "methods_and_checks": [{"for": ["H"], "about": "Calculated in VASP, in an ideal crystal, at r²SCAN's structures, which began from learned potentials' searches. The other methods are single points. A check against measurements of hydrogen in compounds had too few cases for a verdict."}, {"for": ["He", "F", "P", "S", "Cl", "Ar", "Br", "I"], "about": "Calculated in VASP, in an ideal crystal, at r²SCAN's structures, which began from learned potentials' searches. The other methods are single points. We found no sound measurement for this sort of guest and host, so these values are unchecked."}, {"for": ["B", "C", "O"], "about": "Calculated in VASP, in an ideal crystal, at r²SCAN's structures, which began from learned potentials' searches. The other methods are single points. A check against measurements of B, C, N or O in compounds had too few cases for a verdict."}], "members": [{"member": "H", "r²SCAN": -9.2, "r²SCAN+rVV10": -9.3, "PBEsol": -8.7, "RPBE": -8.7}, {"member": "He", "note": "With vacancies in equilibrium, r²SCAN has at most about 10^-7 of the guests as interstitials at 400 °C.", "r²SCAN": -12.2, "r²SCAN+rVV10": -12.4, "PBEsol": -12.2, "RPBE": -11.4}, {"member": "B", "note": "With vacancies in equilibrium, r²SCAN has at most about 10^-20 of the guests as interstitials at 400 °C.", "r²SCAN": -14.6, "r²SCAN+rVV10": -14.7, "PBEsol": -16.4, "RPBE": -14.9}, {"member": "C", "note": "With vacancies in equilibrium, r²SCAN has at most about 10^-29 of the guests as interstitials at 400 °C. Its own record lists a doubt.", "r²SCAN": -21.5, "r²SCAN+rVV10": -21.4, "PBEsol": -18.3, "RPBE": -19.7}, {"member": "O", "note": "With vacancies in equilibrium, r²SCAN has at most about 10^-27 of the guests as interstitials at 400 °C.", "r²SCAN": -15.5, "r²SCAN+rVV10": -15.6, "PBEsol": -14.6, "RPBE": -13.8}, {"member": "F", "note": "With vacancies in equilibrium, r²SCAN has at most about 10^-20 of the guests as interstitials at 400 °C.", "r²SCAN": -14.5, "r²SCAN+rVV10": -14.7, "PBEsol": -14.7, "RPBE": -13.0}, {"member": "P", "note": "In its lowest form the guest has taken a host atom's site, and pushed that atom out. With vacancies in equilibrium, r²SCAN has at most about 10^-28 of the guests as interstitials at 400 °C. Its own record lists a doubt.", "r²SCAN": -20.3, "r²SCAN+rVV10": -20.4, "PBEsol": -19.4, "RPBE": -19.1}, {"member": "S", "note": "In its lowest form the guest has taken a host atom's site, and pushed that atom out. With vacancies in equilibrium, r²SCAN has at most about 10^-29 of the guests as interstitials at 400 °C. Its own record lists a doubt.", "r²SCAN": -28.9, "r²SCAN+rVV10": -28.9, "PBEsol": -27.4, "RPBE": -26.9}, {"member": "Cl", "note": "In its lowest form the guest has taken a host atom's site, and pushed that atom out. With vacancies in equilibrium, r²SCAN has at most about 10^-29 of the guests as interstitials at 400 °C. Its own record lists a doubt.", "r²SCAN": -28.1, "r²SCAN+rVV10": -28.3, "PBEsol": -28.8, "RPBE": -26.8}, {"member": "Ar", "note": "In its lowest form the guest has taken a host atom's site, and pushed that atom out. With vacancies in equilibrium, r²SCAN has at most about 10^-25 of the guests as interstitials at 400 °C. Its own record lists a doubt.", "r²SCAN": -19.5, "r²SCAN+rVV10": -19.6, "PBEsol": -21.2, "RPBE": -20.0}, {"member": "Br", "note": "In its lowest form the guest has taken a host atom's site, and pushed that atom out. With vacancies in equilibrium, r²SCAN has at most about 10^-27 of the guests as interstitials at 400 °C. Its own record lists a doubt.", "r²SCAN": -35.7, "r²SCAN+rVV10": -36.2, "PBEsol": -36.4, "RPBE": -33.3}, {"member": "I", "note": "In its lowest form the guest has taken a host atom's site, and pushed that atom out. With vacancies in equilibrium, r²SCAN has at most about 10^-25 of the guests as interstitials at 400 °C. Its own record lists a doubt.", "r²SCAN": -35.5, "r²SCAN+rVV10": -35.9, "PBEsol": -36.7, "RPBE": -33.7}], "agreement": {"margin": 0.3, "all methods": {"on_each_member's_sign": {"agree": 12, "disagree": 0}, "on_each_pair's_order": {"agree": 58, "disagree": 5, "too_close_to_tell": 3}}, "r²SCAN+rVV10 against r²SCAN": {"on_each_member's_sign": {"agree": 12, "disagree": 0}, "on_each_pair's_order": {"agree": 64, "disagree": 0, "too_close_to_tell": 2}, "mean_difference": -0.158, "mean_absolute_difference_as_percent_of_the_mean_size": 0.8, "mean_absolute_difference_in_changes_between_members_as_percent_of_their_mean_size": 1.7}, "PBEsol against r²SCAN": {"on_each_member's_sign": {"agree": 12, "disagree": 0}, "on_each_pair's_order": {"agree": 58, "disagree": 5, "too_close_to_tell": 3}, "mean_difference": 0.0583, "mean_absolute_difference_as_percent_of_the_mean_size": 5.2, "mean_absolute_difference_in_changes_between_members_as_percent_of_their_mean_size": 16.0}, "RPBE against r²SCAN": {"on_each_member's_sign": {"agree": 12, "disagree": 0}, "on_each_pair's_order": {"agree": 60, "disagree": 2, "too_close_to_tell": 4}, "mean_difference": 1.18, "mean_absolute_difference_as_percent_of_the_mean_size": 6.2, "mean_absolute_difference_in_changes_between_members_as_percent_of_their_mean_size": 9.9}}}]}